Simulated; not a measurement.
{"formula": "Ba4TiP4", "space_group": "P-43n", "property": "spin–orbit splittings at the band edges", "method": {"name": "r²SCAN with spin–orbit coupling", "program": "dft", "known_error": "In our tests on 11 semiconductors with no atom heavier than tellurium, r²SCAN's split-off energies were typically 5% under the measured ones (in Carrier and Wei, arXiv:cond-mat/0403409), while its gaps are usually too narrow, and its spin splittings have had only one test against measurement (Sakano et al., arXiv:1205.3005)."}, "notes": ["The bands, and so the gap, were made self-consistent with spin–orbit coupling, with no atom moved.", "The remaining notes are on the crystal's structure and ground state.", "The gap in r²SCAN+rVV10 is typically 20 to 30% too narrow, by our tests."], "structure": {"cell": {"a": 13.169}, "sites": [["Ba", "8e", 0.1493, 0.1493, 0.1493], ["Ba", "24i", 0.0911, 0.3508, 0.8634], ["Ti", "2a", 0, 0, 0], ["Ti", "6c", 0.25, 0.5, 0], ["P", "8e", 0.3952, 0.3952, 0.3952], ["P", "24i", 0.1039, 0.3501, 0.6109]], "relaxed_in": "r²SCAN+rVV10", "starting_structure": "a measured one from the Crystallography Open Database"}, "values": {"r²SCAN_gap_without_the_coupling_eV": 1.31, "r²SCAN_gap_with_the_coupling_eV": 1.29, "valence_top_at": "Γ", "conduction_bottom_at": "Γ", "valence_spin_splitting_meV": 0, "conduction_spin_splitting_meV": 0}, "ground_state": {"method": "r²SCAN+rVV10", "program": "dft", "energy_above_hull_meV_per_atom": 0, "magnetic_order": "none"}, "notes_on_the_results": {"notes": ["Without the coupling, the valence edge at Γ is a threefold level. With it, the second pair of levels there lies under 1 meV lower than the first, and the third 35 meV lower. The closest fit to one threefold level has a split-off energy of 35 meV. That doesn't count as a value, since without the coupling another level lies only 61 meV beyond it, and may be among those pairs.", "Without the coupling, the conduction edge isn't a threefold level that lies clear of the other bands, so it gets no split-off energy.", "Spins at the valence edge: the band's two branches lie within 1 meV of each other. At Γ the level is fourfold, or nearly, so no one linear coefficient describes it.", "Spins at the conduction edge: the band's two branches lie within 1 meV of each other. At Γ the level is fourfold, or nearly, so no one linear coefficient describes it."]}, "run_times": {"this_property": ["r²SCAN single point (72 atoms, 4 k-points): 39 s on 4 vCPUs (AMD EPYC).", "r²SCAN single point (72 atoms, 3×3×3 k-mesh): 52 s on 16 vCPUs (AMD EPYC).", "r²SCAN single point with band energies, 3 runs (72 atoms, 4 k-points): from 33 s (bands at 2 k-points) to 43 s (bands at 6 k-points) on 16 vCPUs (AMD EPYC), summing to 1.9 min.", "r²SCAN+SOC single point with band energies (72 atoms, 4 k-points, with a search for the band edges over many further k-points): 17 min on 16 vCPUs (AMD EPYC).", "Together these used 5.4 vCPU-hours."]}}